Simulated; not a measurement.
{"formula": "Li2Nd2Si3", "space_group": "Cmcm", "property": "phonon-limited electrical resistivity", "method": {"name": "Harmonic phonons and their coupling to the electrons by linear response in r²SCAN, without spin–orbit coupling, and then the Boltzmann equation, whose result our own script scales to the converged plasma energy", "program": "our DFT code", "known_error": "In our tests it gave 0.35 to 1.6 times the measured resistivities of 37 compounds, and typically 0.85 times, but no crystal in those tests has 4f moments."}, "notes": ["The mesh of phonons stands for a supercell 11 Å wide. The electrons' smearing of 0.4 eV, with which the phonons were calculated, can hide a weak charge-density wave. For the sums over the Fermi surface, the phonons and their coupling were interpolated onto a much denser mesh.", "The resistivity that is given without an axis is the inverse of the conductivity's mean over directions, the mean free path is a mean too, and the plasma energy a root mean square.", "The 4f moments of Nd, which would scatter the carriers too, are left out.", "In our tests on 20 superconductors, λ in r²SCAN was typically 1.5 times the value inferred from experiment.", "The remaining notes are on the crystal's structure and ground state.", "Nd is calculated as trivalent, with its 4f electrons held in the core, so their moment and levels are left out. Its PAW file is pslibrary's, regenerated with an added f projector that was set by agreement with VASP."], "caution": "Some of these results are doubtful; see the notes after them.", "structure": {"cell": {"a": 4.412, "b": 18.525, "c": 6.825}, "sites": [["Li", "8f", 0, 0.1887, 0.0605], ["Nd", "4c", 0, 0.3416, 0.25], ["Nd", "4c", 0, 0.5525, 0.25], ["Si", "4c", 0, 0.7197, 0.25], ["Si", "8f", 0, 0.0574, 0.5759]], "relaxed_in": "r²SCAN", "starting_structure": "a calculated one from the Materials Project"}, "values": {"resistivity_300K_microohm_cm": 56, "resistivity_by_axis_300K_microohm_cm": {"a": 47, "b": 89, "c": 47}, "resistivity_rise_300K_percent_per_K": 0.38, "resistivity_77K_microohm_cm": 7.4, "resistivity_of_8nm_wire_along_best_of_three_axes_300K_microohm_cm": 100, "current_weighted_mean_free_path_300K_nm": 14, "drude_lifetime_300K_fs": 27, "electronic_thermal_conductivity_by_wiedemann_franz_300K_W_per_m_K": 13, "plasma_energy_eV": 1.8, "plasma_energy_by_axis_eV": {"a": 2.0, "b": 1.4, "c": 1.9}, "root_mean_square_fermi_speed_1e6_m_per_s": 0.44, "states_of_both_spins_at_fermi_level_per_eV_per_atom": 0.13, "electron_phonon_coupling_lambda": 0.17, "transport_electron_phonon_coupling": 0.17, "phonon_energy_below_which_half_of_the_transport_coupling_lies_meV": 23, "phonon_energy_below_which_half_of_the_resistivity_at_77K_lies_meV": 14}, "ground_state": {"method": "r²SCAN", "program": "our DFT code", "energy_above_hull_meV_per_atom": 0, "magnetic_order_without_4f_moments": "none"}, "notes_on_the_results": {"notes": ["The ground state is a semimetal, whose bands overlap by under 0.5 eV, so the values depend strongly on where the functional puts the bands' edges. Two such crystals that we compared with measurements got only about a third of their measured resistivities.", "The density of states is averaged over much less than 0.1 eV, and a mean over that range differs from it.", "In μΩ cm, the resistivity is 1207 times the transport coupling, λ_tr, over the square of the plasma energy in eV, times 0.93 for how fully 300 K excites the phonons, and times 0.94 for the rest: the current favours the states that scatter least, and the bands change within kT of the Fermi level. The rise with temperature and the value at 77 K are by Ziman's formula, which at 77 K lay 10 to 80% above the full Boltzmann equation in our tests.", "The wire is a square one along a, the best of three directions at right angles, whose walls scatter every electron diffusely. Wires in other directions may differ: in our two tests on cubic metals, they gave up to 7% more in NiAl, and about twice as much in ReO₃.", "The mean free path isn't scaled to the converged plasma energy, and its convergence with the mesh for the Fermi surface wasn't checked. With an eighth of the points on the mesh for the Fermi surface, the resistivity comes out 2% lower, and changes by up to 3% along single directions, and the wire's differs by 1%. The full mesh's density of states is within 3% of the converged one. The phonons' own mesh wasn't refined. At q = (0, 1, 0), q = (0, 1, 0.5), q = (0.5, 0.5, 0) and q = (0.5, 0.5, 0.5) in the reciprocal axes of the cell that is given, where a distortion would double the primitive cell, the phonons are merely interpolated, so an instability there could be missed."]}, "run_times": {"this_property": ["Our DFT code, r²SCAN single point (14 atoms, 36 k-points): 8 s on 4 vCPUs (Intel Xeon).", "Our DFT code, r²SCAN single point (14 atoms, 360 k-points): 16 s on 16 vCPUs (Intel Xeon).", "Our DFT code, r²SCAN relaxation, 2 runs (14 atoms, 4 steps): 12 s (80 k-points) and 20 s (162 k-points) on 16 vCPUs (Intel Xeon).", "Our DFT code, r²SCAN DFPT electron–phonon coupling with its ground state, Boltzmann resistivity and Eliashberg equations (14 atoms, 162 k-points, 6-point q-mesh, 3,072-point fine k- and q-mesh): 56 min on 60 vCPUs (Intel Xeon).", "Together these used 56 vCPU-hours."]}}